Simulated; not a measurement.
{"formula": "Co2Ta2O7", "space_group": "C2/m", "property": "refractive index and optical absorption", "method": {"name": "r²SCAN+U by independent particles, moved to HSE06's gap, without excitons, local fields, phonons or spin–orbit coupling", "program": "dft", "known_error": "We have no test on magnets, and in our tests on 54 other crystals with direct gaps over 1.2 eV, it missed the refractive index measured below the gap by 3% on average."}, "notes": ["In a magnet one shift for all transitions is crude, and those within an ion's own shell, which colour many such crystals, are missing.", "The onsets share the error of HSE06's gap. In our tests on 44 magnetic insulators of 3d metals, HSE06 missed the measured gap, mostly an edge of absorption, by 0.7 eV on average, and was usually too wide.", "The remaining notes are on the crystal's structure and ground state.", "In our tests on oxides, the gap in r²SCAN with a U missed measured ones by 0.5 eV on average, and was about as often too wide as too narrow.", "r²SCAN+U can choose the wrong magnetic order, or give one to a crystal that really has none."], "structure": {"cell": {"a": 6.596, "b": 8.561, "c": 5.31, "beta": 100.41}, "sites": [["Co", "4g", 0, 0.3097, 0], ["Ta", "4i", 0.2579, 0, 0.3972], ["O", "2c", 0, 0, 0.5], ["O", "4i", 0.4403, 0, 0.7265], ["O", "8j", 0.2265, 0.1825, 0.2106]], "relaxed_in": "r²SCAN+U (U = 2.3 eV on Co)", "starting_structure": "a guess, made by putting other elements into a known structure and scaling its cell"}, "values": {"refractive_index_at_long_wavelengths": 1.97, "electronic_permittivity": 3.86, "refractive_index_at_589_nm": 2.01, "refractive_index_at_589_nm_by_polarisation": {"at 31° from a": 1.98, "at 41° from c": 2.0, "along b": 2.04}, "birefringence_at_long_wavelengths": 0.052, "birefringence_at_589_nm": 0.054, "abbe_number": 33, "onset_of_direct_absorption_at_1_per_μm_eV": 4.6, "onset_above_band_gap_eV": 0.34, "onset_of_direct_absorption_at_10_per_μm_eV": 5.12, "direct_absorption_at_589_nm_per_μm": 0, "efficiency_of_an_ideal_solar_cell_0.5_μm_thick_by_direct_absorption_percent": 0.0}, "ground_state": {"method": "r²SCAN+U", "program": "dft", "energy_above_hull_meV_per_atom": 107, "magnetic_order": "antiferromagnetic"}, "notes_on_the_results": {"notes": ["Every transition is moved up by 0.96 eV, which makes the least direct gap 4.27 eV, as in HSE06. That is also its band gap, to within 0.02 eV.", "The transition across r²SCAN+U's least direct gap is forbidden or nearly so: its Kane energy 2|p|²/m is under 0.01 eV. The first transition at that point whose mean Kane energy is 1 eV or more lies 2.01 eV higher.", "Direct absorption that is under 1 per μm, but can still matter in a thick piece, begins at the least direct gap of 4.27 eV.", "Some polarisation reaches 1 per μm at 4.56 eV, and at 4.73 eV all of them do, a spread of 0.17 eV. The first polarisation lies along b and the last at 30° from a, 90° apart.", "Up to 11 eV, the mean ε₂, smoothed, has a peak of 4.7 at 8.7 eV."]}, "run_times": {"this_property": ["HSE06 single point with band energies (22 atoms, 20 k-points, bands at 6 k-points, spin-polarised): 63 s on 16 vCPUs (AMD EPYC).", "r²SCAN+U single point with independent-particle optics, 2 runs (22 atoms, 144 k-points, spin-polarised): 42 s (1 k-point for the optics, 75 empty bands) and 23 min (105 empty bands) on 16 vCPUs (AMD EPYC).", "Together these used 6.6 vCPU-hours."]}}